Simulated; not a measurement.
{"formula": "Y2HfIr4Si3", "space_group": "P-4m2", "property": "optical response and colour of a metal", "method": {"name": "r²SCAN", "program": "dft", "known_error": "In our tests on 21 metals, its reflectance near 633 nm missed the measured one by 4 percentage points in the median, but by 19 to 28 in copper, TiN and AuAl₂, and in an earlier test by 38 in VN."}, "notes": ["The spectrum is that of independent particles, without local fields or spin–orbit coupling. The free electrons' damping isn't calculated, but taken as 0.1 eV. The transitions between bands are smeared by 0.1 eV, and their lifetimes, which would smooth peaks and dips, are left out.", "A reflectance is a flat surface's at normal incidence, and the colour is that of its mirror reflection in daylight. They and ε are means over polarisations. The film is free-standing and has that mean ε, and the sunlight is AM1.5G. The sphere is far smaller than the wavelength, and a value for a range is a mean over photon energy. The dip is the lowest clear local minimum from 390 to 750 nm, and its place is only rough.", "The lowest plasmon is taken as the first energy at which ε₁ rises through zero with an ε₂ under 2, or under 5 if that zero is sharp. The strongest peak of energy loss can lie far higher. Over 8 eV ε₁ often grazes zero, so the plasmon can be many eV wide, and another zero could have counted. Its energy hasn't been tested against measurement."], "structure": {"cell": {"a": 4.07, "c": 10.625}, "sites": [["Y", "2g", 0, 0.5, 0.2679], ["Hf", "1a", 0, 0, 0], ["Ir", "1c", 0.5, 0.5, 0.5], ["Ir", "1d", 0, 0, 0.5], ["Ir", "2g", 0, 0.5, 0.8476], ["Si", "1b", 0.5, 0.5, 0], ["Si", "2g", 0, 0.5, 0.6226]], "relaxed_in": "r²SCAN", "starting_structure": "a calculated one from the Alexandria database"}, "values": {"unscreened_plasma_energy_of_free_electrons_eV": 3.19, "least_unscreened_plasma_energy_over_polarisations_eV": 2.59, "polarisation_of_plasmon_and_onset": "across c", "lowest_plasmon_eV": 18.76, "interband_onset_eV": null, "reflectance_percent": {"450 nm": 44, "550 nm": 44, "633 nm": 43, "650 nm": 44}, "permittivity_at_633_nm": {"ε1": 7.0, "ε2": 14}, "dip_in_reflectance": {"wavelength_nm": 490, "reflectance_percent": 41}, "interband_ε2": {"0.5 eV": 37, "0.75 eV": 27, "1 eV": 27, "1.25 eV": 22, "1.5 eV": 14, "2 eV": 13, "3 eV": 15, "5 eV": 9.8}, "colour_CIELAB": {"L*": 72, "a*": 1, "b*": 0, "C*": 1}, "sunlight_absorbed_by_an_opaque_piece_percent": 52, "daylight_through_a_10_nm_film_percent": 30, "width_of_hyperbolic_range_eV": 0.0, "absorption_of_a_small_sphere_in_water_um2_per_um3": {"400 to 700 nm": 12, "700 to 1350 nm": 6.1}, "mean_interband_ε2_from_800_to_2500_nm": 25}, "ground_state": {"method": "r²SCAN", "program": "dft", "energy_above_hull_meV_per_atom": 22, "magnetic_order": "none"}, "notes_on_the_results": {"notes": ["The free electrons' plasma energy is 3.19 eV (3.4 across c and 2.6 along c). The plasmon is given for light polarised across c, where the crystal conducts best. That polarisation's ε₁ first rises through zero at 0.87 eV, but with an ε₂ of 18 that is too damped to count as a plasmon. The lowest zero that is sharp, or has little loss, is the plasmon at 18.76 eV.", "For light polarised across c, the ε₂ of the transitions between bands is already over 1 at 0.3 eV, the lowest energy that is looked at, so no onset is given. A clear window, in which it stays under 1 just above the plasmon, is looked for only where the plasmon lies under 5 eV.", "At 633 nm, depending on the polarisation, it reflects 42% across c and 46% along c, a contrast of 4 points.", "The absorption of a small sphere of it in water has no strong, clear peak between 0.5 and 5 eV, but rises to 42 μm² per μm³ by 5 eV. The sphere's plasmon needs ε₁ near −3.5 and a small ε₂.", "From 3.68 eV to 4.75 eV, ε₁ is negative for one polarisation and positive for another, and that is the widest of several such stretches. But to count as hyperbolic it has to be larger in size than ε₂ in both, and no such range is 0.05 eV wide. Within that stretch it comes nearest at 4.12 eV, where ε is 2.9 + 11i across c and −2.5 + 12i along c."]}, "run_times": {"this_property": ["r²SCAN single point with independent-particle optics (10 atoms, 324 k-points, 162-point k-mesh for the optics, 154 bands, k·p interpolation between the k-points): 88 s on 4 vCPUs (AMD EPYC)."]}}